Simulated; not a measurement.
{"formula": "SrSO4", "space_group": "Pnma", "property": "point defect", "of": {"defect": "Tm on Sr's site"}, "method": {"name": "r²SCAN supercell at one k-point, searched from several starting structures in PBEsol, corrected for its size, and set against HSE06's band edges, with the 4f electrons of Tm held in the core, as many as Tm³⁺ has", "program": "VASP 6.6.1, with our DFT code for the band edges and the permittivity, and pydefect 0.10.1 for the correction", "known_error": "This sort of defect wasn't checked systematically, but donors' levels deeper than 0.1 eV were 0.4 eV from measured ones on average, and anion vacancies' 0.6 eV; any level at which the 4f shell of Tm gains or loses an electron is missing, and so is any charge that needs one; formation energies were 0.5 eV off for Schottky and Frenkel pairs, nearly all in halides, and a like calculation of neutral oxygen vacancies was 0.8 eV off."}, "notes": ["Charges from +1 to −3 were calculated, in a supercell of 96 atoms whose images lie 10.8 Å apart. There, at one mean-value k-point, away from Γ, VASP relaxed 20 defect structures with PBEsol, and then, with r²SCAN, the best at each charge that the defect held. A relaxation stops, often at its first step in the second functional, once it is predicted to gain under 4 meV more in the first or 8 meV in the second, and that gain is counted. One that runs out of steps may have up to 50 meV left. The size correction (after Kumagai and Oba) uses a static permittivity of 8 to 38 by axis.", "The remaining notes are on the crystal's structure and ground state.", "The gap in r²SCAN is typically 20 to 30% too narrow, by our tests."], "caution": "Some of these results are doubtful; see the notes after them.", "values": {"host_band_gap_eV": 8.09, "stable_charges": [1, -1, -3], "transition_levels": [{"charges": "+1/-1", "above_valence_band_eV": 4.99, "below_conduction_band_eV": 3.11}, {"charges": "-1/-3", "above_valence_band_eV": 6.12, "below_conduction_band_eV": 1.97}], "formation_energy_with_fermi_level_at_valence_band_top_eV": {"+1": -2.72, "-1": 7.25, "-2": 13.85, "-3": 19.49}, "formation_energy_with_fermi_level_in_mid_gap_eV": 1.33, "growth_for_these_energies": {"favours_the_defect": "most", "chemical_potentials_from_elements_at_0_K_eV": {"Tm": -6.94, "Sr": -5.83}, "in_equilibrium_with": ["elemental S", "solid Tm₂(SO₄)₃ from the Materials Project", "solid Tm₂O₂(SO₄) (structure by analogy)"]}, "capture_of_a_carrier": {"charge_before": -3, "captures": "hole", "zero_phonon_line_eV": 5.64, "relaxation_energy_eV": 2.63, "mean_phonon_energy_meV": 30, "huang_rhys_factor": null, "classical_barrier_to_nonradiative_capture_eV": 0.86, "emission_peak_if_radiative_eV": 3.01, "emission_width_at_300_K_eV": 0.92}}, "structure": {"cell": {"a": 8.361, "b": 5.353, "c": 6.883}, "sites": [["Sr", "4c", 0.1838, 0.25, 0.1572], ["S", "4c", 0.0629, 0.25, 0.6842], ["O", "4c", 0.1952, 0.25, 0.542], ["O", "4c", 0.4057, 0.25, 0.9095], ["O", "8d", 0.0781, 0.0249, 0.8104]], "relaxed_in": "r²SCAN", "starting_structure": "a measured one from the Crystallography Open Database"}, "ground_state": {"method": "r²SCAN", "program": "our DFT code", "energy_above_hull_meV_per_atom": 0, "magnetic_order": "none"}, "notes_on_the_results": {"notes": ["Aligned by the mean electrostatic potential, HSE06's valence-band top lies 0.84 eV below r²SCAN's, and its conduction-band bottom 0.30 eV above r²SCAN's, whose gap is 6.96 eV with the supercell's settings. Unless it is said below, a deep level stays put while those edges move, so its depth changes by that edge's shift.", "The level (+1/−1) takes more than one electron at once (negative U), and there the charge 0 lies 1.18 eV higher. The level (−1/−3) takes more than one electron at once (negative U), and there the charge −2 lies 0.48 eV higher.", "At a charge of +1, it has 8 O at 2.34 to 2.46 Å, where Sr had 10 O at 2.52 to 2.97 Å (of which 2 O are now 3.45 to 3.50 Å away), and lies 0.3 Å off the site. At a charge of −1, it has 7 O at 1.98 to 2.80 Å, where Sr had 10 O at 2.52 to 2.97 Å (of which 3 O are now 3.00 to 3.80 Å away), and lies 0.7 Å off the site, and 2 O atoms have moved 0.8 to 1.0 Å off their sites. At a charge of −3, it has 5 O at 1.99 to 2.65 Å, where Sr had 10 O at 2.52 to 2.97 Å (of which 5 O are now 2.93 to 3.73 Å away), and lies 0.9 Å off the site, and 3 O atoms have moved 0.8 to 1.0 Å off their sites.", "At a charge of −3 the defect can capture a hole from the valence-band top, which frees 5.64 eV. The atoms then move, by 24.4 amu^½ Å in mass-weighted distance, and give 2.63 eV to phonons, so the emission peaks at 3.01 eV. Of that relaxation, 0.62 eV is the correction for the cell's size, mostly for the ions' polarisation beyond it. The motion and its forces are only those within the cell. By the forces that set off that motion, the phonons' mean energy is 30 meV, and so the Huang–Rhys factor is 87. That makes the band 0.67 eV wide at half its height in the cold, and 0.92 eV at 300 K. The two states' parabolas cross 0.86 eV up, which is the classical barrier to capture without light. Any error in HSE06's gap passes into these energies. This capture is at the level (−2/−3), 5.64 eV above the valence-band top and 2.45 eV below the conduction-band bottom. That isn't among the levels above, since the state at a charge of −2 misses being stable by 0.48 eV where it comes nearest. In that state, with one unpaired electron and 67% of the atoms' spin on one S and one O, it has 6 O at 2.03 to 2.78 Å, where Sr had 10 O at 2.52 to 2.97 Å (of which 4 O are now 3.04 to 3.96 Å away), and lies 0.9 Å off the site, and 2 O atoms have moved 0.8 Å off their sites. Stiff modes rule the phonons' mean energy, and far softer ones the atoms' motion, so that Huang–Rhys factor can't be trusted. This isn't the light of a transition within Tm's own d or f shells, which wasn't calculated. The hole is taken from its band's edge, though by this method it first traps itself in this crystal, by 1.08 eV, which would lower the zero-phonon line by as much. In our tests in GaN, this method's emission peaks were 0.15 to 0.9 eV too low.", "At a charge of −1 and −3 at least one starting structure didn't settle, or rearranged the whole cell, and is left out. The 4f electrons of Tm are held in the core, so any band edge, level or trapping that they would bring is left out.", "With the Fermi level at the valence-band top, the formation energy is 3.44 eV at a charge of 0. By these runs that charge is never stable.", "O₂ is taken as no richer than at 1000 K and 1 bar, and all else is at 0 K. With the Fermi level less than 2.72 eV above the valence-band top, or less than 1.60 eV below the conduction-band bottom, its energy is below zero, so it would form until it had pushed the Fermi level back.", "By this method, the last electron at a charge of −3 is bound hardly more deeply, if at all, than one that traps itself in the perfect crystal, which gains 1.93 eV with its self-interaction avoided. So it may belong or pass to the host, and that charge may not be stable. This Tm has its usual valence at a charge of +1, so at −1 and −3 the last electrons may be trapped on the host's atoms beside it. Only the nearest neighbours are listed, so longer bonds may be left out. HSE06 often makes so wide a gap too narrow, by a few tenths of an eV or, in the widest, by over 2 eV, so levels may lie further from one edge or both than is given, and one just inside the true gap may be missed. The edges' error also passes into the formation energies of charged states, and of those with a shallow or localised carrier.", "Another form of this crystal is 2 meV per atom lower, so this one may be unstable to a distortion that this supercell can't hold."]}, "run_times": {"this_property": ["Our DFT code, r²SCAN single point (24 atoms, 36 k-points): 10 s on 4 vCPUs (AMD EPYC).", "Our DFT code, HSE06 single point with band energies (24 atoms, 24 k-points, bands at 3 k-points): 70 s on 16 vCPUs (AMD EPYC).", "Our DFT code, r²SCAN single point with band energies (24 atoms, 90 k-points, bands at 4 k-points): 19 s on 4 vCPUs (AMD EPYC).", "Our DFT code, r²SCAN DFPT Γ-point phonons, permittivity and Born charges with their ground state (24 atoms, 36 k-points, further k-points of its own for the field's response): 47 s on 16 vCPUs (AMD EPYC).", "pydefect, finite-size charge corrections, 23 runs: 2 to 4 s each on 4 vCPUs (AMD EPYC), summing to 64 s.", "Its runs, timed or not, include those on the perfect crystal, and any on an element, but not those behind its hull of competing phases."]}}